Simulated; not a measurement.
{"formula": "Cu2CdGeTe3S", "space_group": "Cm", "property": "point defect", "of": {"defect": "Dy on Cd's site"}, "method": {"name": "HSE06 supercell at one k-point, with the atoms held where r²SCAN+rVV10 left them after a search in PBEsol, and corrected for its size, with the 4f electrons of Dy held in the core, as many as Dy³⁺ has", "program": "VASP 6.6.1, with our DFT code for the band gap and the permittivities, and pydefect 0.10.1 for the correction", "known_error": "This sort of defect wasn't checked systematically, but donors' levels deeper than 0.1 eV were 0.3 eV from measured ones on average, and anion vacancies' 0.5 eV; any level at which the 4f shell of Dy gains or loses an electron is missing, and so is any charge that needs one."}, "notes": ["Charges from +1 to −1 were calculated, in a supercell of 48 atoms whose images lie 11.0 Å apart. There, at one mean-value k-point, away from Γ, VASP relaxed eleven defect structures with PBEsol, and then, with r²SCAN+rVV10, the best at each charge that the defect held. A relaxation stops, often at its first step in the second functional, once it is predicted to gain under 4 meV more in the first or 8 meV in the second, and that gain is counted. One that runs out of steps may have up to 50 meV left. The size correction (after Kumagai and Oba) uses a static permittivity of 12.4 to 13.9 by axis, from our DFT code's perturbation theory with r²SCAN. That functional gives this crystal a direct gap of only 0.28 eV, so the permittivity is a rough one, from a coarse k-mesh that avoids the points of high symmetry.", "Only the nearest neighbours are listed, so longer bonds may be left out.", "A shallow level's depth isn't the hybrid's own, since the model takes its mass and permittivity from the study in r²SCAN.", "The remaining notes are on the crystal's structure and ground state.", "The ground state's two gaps alone don't show whether spin–orbit coupling has inverted the bands.", "r²SCAN+rVV10 puts Cu's and Ag's filled d levels too high, so such a compound's gap is typically 0.6 to 1.1 eV too narrow, and can close."], "structure": {"cell": {"a": 8.445, "b": 8.477, "c": 7.086, "beta": 125.56}, "sites": [["Cu", "4b", 0, 0.2242, 0], ["Cd", "2a", 0.4713, 0, 0.4572], ["Ge", "2a", 0.0076, 0, 0.4664], ["Te", "2a", 0.6253, 0, 0.1921], ["Te", "4b", 0.1309, 0.2377, 0.7524], ["S", "2a", 0.0962, 0, 0.2144]], "relaxed_in": "r²SCAN+rVV10", "starting_structure": "a calculated one from the Open Quantum Materials Database"}, "values": {"host_band_gap_eV": 0.76, "stable_charges": [1, 0], "transition_levels": [{"charges": "+1/0", "above_valence_band_eV": 0.74, "below_conduction_band_eV": 0.02, "kind": "shallow donor"}]}, "ground_state": {"method": "r²SCAN+rVV10", "program": "our DFT code", "energy_above_hull_meV_per_atom": 34, "magnetic_order": "none"}, "notes_on_the_results": {"notes": ["VASP then ran HSE06 on three of the defect's structures and on the perfect cell, with the atoms held. Those are the states that were stable in r²SCAN or might become so, and the hybrid hasn't tested any other charge. The valence-band top is the perfect cell's highest level, moved by r²SCAN's step from its k-point to the true top, and the gap of 0.8 eV is HSE06's by our DFT code. These values leave out spin–orbit coupling, which narrows the ground state's gap by 0.08 eV.", "As the Fermi level rises through the gap, the defect's charge goes from +1 to 0. (+1/0) is shallow: no deeper state of its electron was found, and a hydrogen-like model with a calculated band mass of 0.23 free-electron masses binds it by roughly 0.018 eV. No negative state was found to be stable in the gap (though the crossing (+1/−1) lies only 0.25 eV inside the conduction band).", "Counting from the valence-band top, the study from r²SCAN+rVV10's energies, in the same gap, has (+1/0) shallow, about 0.018 eV from the conduction-band bottom by a hydrogen-like model.", "At a charge of +1, it has 1 S at 2.59 Å and 3 Te at 2.92 to 3.10 Å, where Cd had 1 S at 2.58 Å and 3 Te at 2.80 to 2.84 Å, and lies 1.0 Å off the site.", "The 4f electrons of Dy are held in the core, so any band edge, level or trapping that they would bring is left out. At a charge of −1 the extra electrons spread widely from each of the search's usual starting structures that settled in PBEsol, whose conduction band lies too low. So four distorted starting structures were relaxed again at a k-point where that band lies 0.17 eV higher. The lowest structure that kept those electrons localised was relaxed in r²SCAN+rVV10 at the usual k-point, and kept them there too."]}, "run_times": {"this_property": ["Our DFT code, r²SCAN single point, 2 runs (8 atoms): 8 s (48 k-points) and 20 s (200 k-points) on 4 vCPUs (AMD EPYC).", "Our DFT code, r²SCAN single point with band energies (8 atoms, 120 k-points, bands at 172 k-points): 15 s on 16 vCPUs (AMD EPYC).", "Our DFT code, r²SCAN single point with band energies, 2 runs (8 atoms): 13 s (120 k-points, bands at 10 k-points) and 16 s (100 k-points, bands at 4 k-points) on 4 vCPUs.", "Our DFT code, HSE06 single point with band energies, 2 runs (8 atoms, 75 k-points): 62 s (bands at 3 k-points) and 2.4 min (bands at 5 k-points) on 16 vCPUs.", "Our DFT code, HSE06 single point (8 atoms, 75 k-points): 70 s on 16 vCPUs (AMD EPYC).", "Our DFT code, r²SCAN DFPT permittivity and Born charges with their ground state (8 atoms, 45 k-points): 10 min on 4 vCPUs (Intel Xeon 6975P-C).", "Our DFT code, r²SCAN DFPT Γ-point phonons with their ground state (8 atoms, 45 k-points): 47 min on 4 vCPUs (Intel Xeon 6975P-C).", "pydefect, finite-size charge corrections, 13 runs: 2 to 3 s each on 4 vCPUs, summing to 31 s.", "Its runs, timed or not, include those on the perfect crystal, and the semilocal search for the defect's structures."]}}